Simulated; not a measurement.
{"material": "CdSe₀.₃₇₅Te₀.₆₂₅/In₀.₆₈₇₅Ga₀.₃₁₂₅Sb on InSb(110)", "family": "junctions between semiconductors of different families", "design": {"substrate": "InSb", "face": "110", "first": "CdSe0.375Te0.625", "second": "In0.6875Ga0.3125Sb"}, "method": "VASP, version 6.6.1. Each layer is strained to the substrate's lattice and relaxed in r²SCAN+rVV10, an alloy as one quasirandom cell of 32 atoms. Its band edges are HSE06's, plus the shift that spin–orbit coupling gives the valence edge at Γ in r²SCAN. An alloy's conduction edge is the centre of its lowest valley, by our own unfolding of the cell's states. A cubic alloy's valence edge comes from the centre of its cell's three top levels, which our own code splits again by the standard three-band formula, with the parent crystals' calculated splitting under that strain and the cell's own strength of spin–orbit coupling. A superlattice of the two, of 24 to 128 atoms and relaxed in r²SCAN, lines them up by the electrostatic potential at its inner atoms. Our own optimiser moves the atoms, and a step whose electrons don't converge is discarded and repeated with another algorithm.", "check_against_measurements": {"summary": "Against 14 measured junctions between families, the barrier for holes missed by 0.38 eV on average and by up to 0.75. Ten have germanium or its tin alloy as one side, six of them from one laboratory, and all ten steps came out too large in size. Only two join a III–V to a II–VI, and both came out about 0.2 eV too small. The other two, with silicon and copper chloride, came out 0.6 eV too small, and silicon-rich layers were left out of these rules after that was seen. Ten were measured on (001), where the offset depends on the interface's make-up, and all were calculated on (110). Barriers for electrons missed by 0.34 on average, their changes were no better than predicting none, and the gaps weren't scored.", "properties": {"barrier for holes": {"bar": "missed, with values 0.38 eV off on average against a bar of 0.34, though its error in a change is 0.17 where predicting no change has 0.49", "least_change_taken_as_resolved": "0.65 eV"}}, "failed": {"barrier for electrons": "an error in a change of 0.34 eV, against a bar of 0.17 and 0.33 for predicting no change"}}, "no_result": "In HSE06 the s-like conduction state of In₀.₆₈₇₅Ga₀.₃₁₂₅Sb lies below the top of its valence band, even without spin–orbit coupling, so it has no ordinary band edges.", "run_times": ["r²SCAN+rVV10 relaxation of a strained layer in VASP, 2 runs (32 atoms): 2,262 to 5,476 s each on 16 vCPUs (AMD EPYC).", "r²SCAN and HSE06 levels of a strained layer in VASP (32 atoms): 3,892 s on 16 vCPUs (Intel Xeon).", "r²SCAN levels of a strained layer, without and with spin–orbit coupling, in VASP (32 atoms): 1,456 s on 16 vCPUs (AMD EPYC)."]}